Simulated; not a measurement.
{"formula": "La2Zn5Sn", "space_group": "Cmcm", "property": "plasma frequency and Fermi velocity", "method": {"name": "r²SCAN", "program": "The DFT code and BoltzTraP2 26.3.1", "known_error": "In our tests on 28 metals, its plasma frequencies missed the measured ones by 13% in the median and were mostly too high, most of all in the magnets Fe and FeSn, at 1.7 and 2.6 times the measured."}, "notes": ["BoltzTraP2 interpolated the bands from 1920 irreducible k-points. The sums over the Fermi surface are at 300 K, without spin–orbit coupling. The plasma frequency is Drude's, unscreened. All electrons are taken to have one mean free path λ, which isn't calculated. Correlations that make electrons heavier are left out."], "values": {"plasma_frequency_eV": 2.75, "rms_fermi_velocity_1e5_m_per_s": 3.52, "resistivity_times_mean_free_path_1e-16_ohm_m2": 27.3, "lowest_plasma_frequency_eV": 1.96, "highest_plasma_frequency_eV": 3.45, "resistivity_times_mean_free_path_along_best_axis_1e-16_ohm_m2": 18.1, "resistivity_times_mean_free_path_along_worst_axis_1e-16_ohm_m2": 46.3}, "structure": {"cell": {"a": 4.541, "b": 16.719, "c": 9.099}, "sites": [["La", "4a", 0, 0, 0], ["La", "4c", 0, 0.2079, 0.25], ["Zn", "4c", 0, 0.3971, 0.25], ["Zn", "8f", 0, 0.1847, 0.6096], ["Zn", "8f", 0, 0.3432, 0.5129], ["Sn", "4c", 0, 0.5573, 0.25]], "relaxed_in": "r²SCAN", "starting_structure": "a measured one from the Crystallography Open Database"}, "ground_state": {"method": "r²SCAN", "program": "dft", "energy_above_hull_meV_per_atom": 1, "magnetic_order": "none"}, "notes_on_the_results": {"notes": ["The plasma frequency is 3.45 eV along a, 2.63 along c and 1.96 along b, with a root mean square of 2.75.", "The resistivity times λ is 18.1 × 10⁻¹⁶ Ω m² along a, 30.0 along c and 46.3 along b, with a harmonic mean of 27.3."]}, "run_times": {"this_property": ["r²SCAN single point with band energies, 9 runs (16 atoms, 144 k-points): from 11 s (bands at 56 k-points) to 1.8 min (bands at 1,920 k-points) on 16 vCPUs (AMD EPYC), summing to 5.9 min.", "BoltzTraP2, band interpolation and Boltzmann transport, 5 runs (16 atoms, 6 bands): from 4 s (56 irreducible k-points) to 29 s (1,920 irreducible k-points) on 4 vCPUs (AMD EPYC), summing to 48 s.", "Together these used 98 vCPU-minutes."]}}